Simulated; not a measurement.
{"formula": "NiCu", "space_group": "P6_3/mmc", "property": "electron–phonon coupling and superconductivity", "method": {"name": "An attempt at harmonic phonons and their coupling to the electrons by linear response in r²SCAN, without spin–orbit coupling, and then at the isotropic Eliashberg equations, with an assumed μ* of 0.13, the conventional value (arXiv:cond-mat/9604124), which we take at the phonons' root mean square energy", "program": "dft", "known_error": "In our tests on 39 superconductors it gave 0.3 to 5.5 times the measured transition temperature, and typically 1.3 times, on 20 its λ was typically 1.5 times the value inferred from experiment, and a few metals that hardly superconduct, or don't, got transitions of up to 12 K."}, "notes": ["With an eighth of the points on the mesh for the Fermi surface, λ comes out within 1%. The full mesh's density of states is within 3% of the converged one. The phonons' own mesh wasn't refined. At q = (0.5, 0, 0) and q = (0.5, 0, 0.5) in the reciprocal axes of the cell that is given, where a distortion would double the primitive cell, the phonons are merely interpolated, so an instability there could be missed."], "caution": "Some of these results are doubtful; see the notes after them.", "structure": {"cell": {"a": 2.478, "c": 8.193}, "sites": [["Ni", "2c", "1/3", "2/3", 0.25], ["Cu", "2a", 0, 0, 0]], "relaxed_in": "r²SCAN", "starting_structure": "a calculated one from the Alexandria database"}, "values": {"electron_phonon_coupling_lambda": null, "superconducting_temperature_K": null}, "ground_state": {"method": "r²SCAN", "program": "dft", "energy_above_hull_meV_per_atom": 49, "magnetic_order": "antiferromagnetic", "kind_of_order_is_decided_in_this_method": false}, "notes_on_the_results": {"notes": ["No value is given. The ground state has moments, which a run in PBEsol didn't keep, and this calculation is of the crystal without them.", "The run's numbers follow all the same. They may be far off.", "The DFT code relaxed the crystal again in r²SCAN, where its volume is 0.3% smaller. Linear response gave its harmonic phonons and their coupling to the electrons, on a mesh that stands for a supercell 12 Å wide. The electrons' smearing of 0.4 eV, with which the phonons were calculated, can hide a weak charge-density wave. For the sums over the Fermi surface, the phonons and their coupling were interpolated onto a much denser mesh.", "Coupling: λ = 0.13, with 0.73 states per eV per atom at r²SCAN's Fermi level. The phonons that couple have a logarithmic mean of 22.9 meV and a root mean square of 24.7 meV, so λ⟨ω²⟩ = 81 meV². That product goes inversely as the mass of the atoms that move, so it weighs light atoms most, and compares the strength of scattering only between crystals of like masses. The highest phonon is 36.3 meV.", "Phonons under 24.5 meV give half of λ. By wavevector, the 27% of the zone that couples most strongly gives half. The three lowest of the 12 branches give 30%. By the atoms that move, Ni gives 0.07 and Cu gives 0.06.", "Transition: the isotropic Eliashberg equations give none down to 0.1 K with an assumed repulsion of μ* = 0.13, or even 0.10.", "The coupling makes the electrons 1 + λ = 1.13 times as heavy, and with that their heat capacity over the temperature is γ = 3.89 mJ/(mol K²) per formula unit. The bands alone give a plasma energy of E = 5.5 eV and a Fermi speed of v = 0.42 × 10⁶ m/s, in the mean over directions. With no isotropic transition, no gap, penetration depth or coherence length is given.", "The remaining notes are on the crystal's structure and ground state.", "Another structure of this formula, one from the Materials Project in space group R-3m, lies 10 meV per atom below the crystal.", "The magnetic order is undecided, since the lowest states are too close to rank with confidence. DFT often gives a metal weak moments that the real one lacks, so this one's may not be real."]}, "run_times": {"this_property": ["r²SCAN single point (4 atoms, 243 k-points): 8 s on 4 vCPUs (Intel Xeon).", "r²SCAN relaxation (4 atoms, 1,125 k-points, 6 steps): 16 s on 4 vCPUs (Intel Xeon).", "r²SCAN relaxation (4 atoms, 5,832 k-points, 5 steps): 9 s on 16 vCPUs (AMD EPYC).", "r²SCAN DFPT electron–phonon coupling with its ground state, Boltzmann resistivity and Eliashberg equations (4 atoms, 1,350 k-points, 50-point q-mesh, 25,600-point fine k- and q-mesh): 4.8 min on 60 vCPUs (AMD EPYC).", "Together these used 4.9 vCPU-hours."]}}